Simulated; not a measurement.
{"formula": "Zn2CrTa2O8", "space_group": "P-1", "property": "band gap", "method": {"name": "HSE06, without phonons or spin–orbit coupling, but for the values that name the coupling", "program": "dft", "known_error": "In our tests on 44 magnetic insulators of 3d metals, HSE06 missed the measured gap, mostly an edge of absorption, by 0.7 eV on average, and was usually too wide."}, "notes": ["HSE06's band edges were sought on its k-mesh, at points where the ground state's bands lie at or near their edges, and where its own levels pointed to a narrower gap. So a place that symmetry doesn't fix is usually taken from those bands, and is only rough.", "Excitations within a partly filled d shell can absorb light far below this gap.", "That is with the moments along c, and is only an estimate, since a magnet's band edges may be other states in the two methods.", "Coordinates of k are in the reciprocal axes of the conventional cell.", "The remaining notes are on the crystal's structure and ground state.", "r²SCAN+U can choose the wrong magnetic order, or give one to a crystal that really has none."], "values": {"band_gap_eV": 2.58, "gap_type": "indirect, but nearly direct", "valence_top_at": "near k = (−0.2, 0.14, 0.17)", "conduction_bottom_at": "near k = (0.45, −0.23, 0.11)", "least_direct_gap_eV": 2.61, "least_direct_gap_at": "near k = (0.45, −0.23, 0.11)", "band_gap_with_spin_orbit_eV": 2.57, "sizes_of_the_largest_moments_within_atomic_spheres_μB": {"Cr": 3.1}}, "structure": {"cell": {"a": 5.205, "b": 5.946, "c": 9.985, "alpha": 104.79, "beta": 90.94, "gamma": 91.24}, "sites": [["Zn", "2i", 0.2379, 0.0677, 0.4398], ["Zn", "2i", 0.2652, 0.6269, 0.5581], ["Cr", "2i", 0.248, 0.8578, 0.0029], ["Ta", "2i", 0.2292, 0.4708, 0.234], ["Ta", "2i", 0.2666, 0.2133, 0.7645], ["O", "2i", 0.0671, 0.7085, 0.1455], ["O", "2i", 0.067, 0.4137, 0.6388], ["O", "2i", 0.0687, 0.2149, 0.1204], ["O", "2i", 0.1347, 0.9452, 0.6128], ["O", "2i", 0.3624, 0.3454, 0.3869], ["O", "2i", 0.414, 0.052, 0.882], ["O", "2i", 0.4365, 0.7923, 0.3644], ["O", "2i", 0.4427, 0.5153, 0.8539]], "relaxed_in": "r²SCAN+U (U = 1 eV on Cr)", "starting_structure": "a calculated one from the Materials Project"}, "ground_state": {"method": "r²SCAN+U", "program": "dft", "energy_above_hull_meV_per_atom": 73, "band_gap_eV": 1.35, "band_gap_with_spin_orbit_eV": 1.34, "magnetic_order": "antiferromagnetic"}, "notes_on_the_results": {"notes": ["The gap with spin–orbit coupling is HSE06's, less the 0.01 eV that the coupling takes from the gap in r²SCAN+U on this structure."]}, "run_times": {"this_property": ["HSE06 single point with band energies (26 atoms, 24 k-points, bands at 7 k-points, spin-polarised): 2.5 min on 16 vCPUs (Intel Xeon)."]}}